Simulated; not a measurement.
{"series": "H₂S splitting across the bonds of porous organosilicate glass (SiCOH) with two methyl groups to three Si", "what_changes": "the bond", "about": "These values are gathered from the members' own records, and the series may have further members that aren't given here. A pair of members is compared in the methods that have both. The methods disagree on it if two put it in opposite orders, each by more than any stated margin, and it's otherwise too close to tell if one is within that margin. Signs are counted likewise. A percentage is null where the mean size is within the margin. Agreement between methods doesn't show that they're right.", "quantities": [{"quantity": "the lowest top over the free gas, in eV", "methods_and_checks": ["Plane-wave PAW DFT in VASP 6.6.1, at Γ, in periodic amorphous cells with no surface, which a learned potential quenched or annealed and DFT relaxed. The learned potential PET-MAD searched the bonds, and r²SCAN+rVV10 repeated a few. The other methods are single points at its structures. A molecule H–Y splits across a bond M–X, to give M–Y and X–H. It reacts, with no second one to help it, and energies have no zero-point term. A top is a path's highest saddle, and its barrier counts from the lowest minimum found before it, inside the film. A lowest value is among the few bonds that DFT repeated, and a typical one is a mean over about three near the potential's median. Energies over the free gas include the strain of making room in a cell of fixed volume, which a surface would spare, and which can outweigh the bonds' own energies in a dense film or for a large molecule. At a metal, Y usually ends among several cations, of which M is only one and needn't be the nearest, so a film's different bonds can give much the same products. In a silicate X may have no second Si, so that the reaction there cuts no bridge between two Si. These reactions missed our thin check against measurements: the lowest energies of reaction were about 1.1 eV (530%) too low, the measured ones lay between our lowest and typical ones, and one of three orders was wrong. In small molecules all four functionals put such tops about 0.2 eV (15%) under CCSD(T)'s, so their agreement doesn't bound the error. A typical value is also unsure by about 0.2 eV (11 to 27%), from the choice of bonds. In films with a metal, a harder search moved values by up to 0.4 eV (about half their size), and a large molecule's typical ones by far more."], "members": [{"member": "Si–CH₃", "r²SCAN+rVV10": 2.05, "r²SCAN": 2.3, "rev-vdW-DF2": 2.06, "PBE0-D3(BJ)": 2.1}, {"member": "Si–O", "r²SCAN+rVV10": 1.42, "r²SCAN": 1.68, "rev-vdW-DF2": 1.34, "PBE0-D3(BJ)": 1.4}], "agreement": {"margin": 0.1, "all methods": {"on_each_member's_sign": {"agree": 2, "disagree": 0}, "on_each_pair's_order": {"agree": 1, "disagree": 0}}, "r²SCAN against r²SCAN+rVV10": {"on_each_member's_sign": {"agree": 2, "disagree": 0}, "on_each_pair's_order": {"agree": 1, "disagree": 0}, "mean_difference": 0.255, "mean_absolute_difference_as_percent_of_the_mean_size": 14.7, "mean_absolute_difference_in_changes_between_members_as_percent_of_their_mean_size": 1.6}, "rev-vdW-DF2 against r²SCAN+rVV10": {"on_each_member's_sign": {"agree": 2, "disagree": 0}, "on_each_pair's_order": {"agree": 1, "disagree": 0}, "mean_difference": -0.035, "mean_absolute_difference_as_percent_of_the_mean_size": 2.6, "mean_absolute_difference_in_changes_between_members_as_percent_of_their_mean_size": 14.3}, "PBE0-D3(BJ) against r²SCAN+rVV10": {"on_each_member's_sign": {"agree": 2, "disagree": 0}, "on_each_pair's_order": {"agree": 1, "disagree": 0}, "mean_difference": 0.015, "mean_absolute_difference_as_percent_of_the_mean_size": 2.0, "mean_absolute_difference_in_changes_between_members_as_percent_of_their_mean_size": 11.1}}}, {"quantity": "the barrier at the bond with the lowest top, in eV", "methods_and_checks": ["Plane-wave PAW DFT in VASP 6.6.1, at Γ, in periodic amorphous cells with no surface, which a learned potential quenched or annealed and DFT relaxed. The learned potential PET-MAD searched the bonds, and r²SCAN+rVV10 repeated a few. The other methods are single points at its structures. A molecule H–Y splits across a bond M–X, to give M–Y and X–H. It reacts, with no second one to help it, and energies have no zero-point term. A top is a path's highest saddle, and its barrier counts from the lowest minimum found before it, inside the film. A lowest value is among the few bonds that DFT repeated, and a typical one is a mean over about three near the potential's median. Energies over the free gas include the strain of making room in a cell of fixed volume, which a surface would spare, and which can outweigh the bonds' own energies in a dense film or for a large molecule. At a metal, Y usually ends among several cations, of which M is only one and needn't be the nearest, so a film's different bonds can give much the same products. In a silicate X may have no second Si, so that the reaction there cuts no bridge between two Si. These reactions missed our thin check against measurements: the lowest energies of reaction were about 1.1 eV (530%) too low, the measured ones lay between our lowest and typical ones, and one of three orders was wrong. In small molecules all four functionals put such tops about 0.2 eV (15%) under CCSD(T)'s, so their agreement doesn't bound the error. A typical value is also unsure by about 0.2 eV (11 to 27%), from the choice of bonds. In films with a metal, a harder search moved values by up to 0.4 eV (about half their size), and a large molecule's typical ones by far more."], "members": [{"member": "Si–CH₃", "r²SCAN+rVV10": 2.38, "r²SCAN": 2.45, "rev-vdW-DF2": 2.38, "PBE0-D3(BJ)": 2.47}, {"member": "Si–O", "r²SCAN+rVV10": 1.81, "r²SCAN": 1.86, "rev-vdW-DF2": 1.71, "PBE0-D3(BJ)": 1.81}], "agreement": {"margin": 0.1, "all methods": {"on_each_member's_sign": {"agree": 2, "disagree": 0}, "on_each_pair's_order": {"agree": 1, "disagree": 0}}, "r²SCAN against r²SCAN+rVV10": {"on_each_member's_sign": {"agree": 2, "disagree": 0}, "on_each_pair's_order": {"agree": 1, "disagree": 0}, "mean_difference": 0.06, "mean_absolute_difference_as_percent_of_the_mean_size": 2.9, "mean_absolute_difference_in_changes_between_members_as_percent_of_their_mean_size": 3.5}, "rev-vdW-DF2 against r²SCAN+rVV10": {"on_each_member's_sign": {"agree": 2, "disagree": 0}, "on_each_pair's_order": {"agree": 1, "disagree": 0}, "mean_difference": -0.05, "mean_absolute_difference_as_percent_of_the_mean_size": 2.4, "mean_absolute_difference_in_changes_between_members_as_percent_of_their_mean_size": 17.5}, "PBE0-D3(BJ) against r²SCAN+rVV10": {"on_each_member's_sign": {"agree": 2, "disagree": 0}, "on_each_pair's_order": {"agree": 1, "disagree": 0}, "mean_difference": 0.045, "mean_absolute_difference_as_percent_of_the_mean_size": 2.1, "mean_absolute_difference_in_changes_between_members_as_percent_of_their_mean_size": 15.8}}}, {"quantity": "the lowest energy of reaction, in eV", "methods_and_checks": ["Plane-wave PAW DFT in VASP 6.6.1, at Γ, in periodic amorphous cells with no surface, which a learned potential quenched or annealed and DFT relaxed. The learned potential PET-MAD searched the bonds, and r²SCAN+rVV10 repeated a few. The other methods are single points at its structures. A molecule H–Y splits across a bond M–X, to give M–Y and X–H. It reacts, with no second one to help it, and energies have no zero-point term. A top is a path's highest saddle, and its barrier counts from the lowest minimum found before it, inside the film. A lowest value is among the few bonds that DFT repeated, and a typical one is a mean over about three near the potential's median. Energies over the free gas include the strain of making room in a cell of fixed volume, which a surface would spare, and which can outweigh the bonds' own energies in a dense film or for a large molecule. At a metal, Y usually ends among several cations, of which M is only one and needn't be the nearest, so a film's different bonds can give much the same products. In a silicate X may have no second Si, so that the reaction there cuts no bridge between two Si. These reactions missed our thin check against measurements: the lowest energies of reaction were about 1.1 eV (530%) too low, the measured ones lay between our lowest and typical ones, and one of three orders was wrong. In small molecules all four functionals put such tops about 0.2 eV (15%) under CCSD(T)'s, so their agreement doesn't bound the error. A typical value is also unsure by about 0.2 eV (11 to 27%), from the choice of bonds. In films with a metal, a harder search moved values by up to 0.4 eV (about half their size), and a large molecule's typical ones by far more."], "members": [{"member": "Si–CH₃", "r²SCAN+rVV10": -0.74, "r²SCAN": -0.69, "rev-vdW-DF2": -0.68, "PBE0-D3(BJ)": -0.74}, {"member": "Si–O", "r²SCAN+rVV10": 0.17, "r²SCAN": 0.36, "rev-vdW-DF2": 0.11, "PBE0-D3(BJ)": 0.08}], "agreement": {"margin": 0.1, "all methods": {"on_each_member's_sign": {"agree": 1, "disagree": 0, "too_close_to_tell": 1}, "on_each_pair's_order": {"agree": 1, "disagree": 0}}, "r²SCAN against r²SCAN+rVV10": {"on_each_member's_sign": {"agree": 2, "disagree": 0}, "on_each_pair's_order": {"agree": 1, "disagree": 0}, "mean_difference": 0.12, "mean_absolute_difference_as_percent_of_the_mean_size": 26.4, "mean_absolute_difference_in_changes_between_members_as_percent_of_their_mean_size": 15.4}, "rev-vdW-DF2 against r²SCAN+rVV10": {"on_each_member's_sign": {"agree": 2, "disagree": 0}, "on_each_pair's_order": {"agree": 1, "disagree": 0}, "mean_difference": 0.0, "mean_absolute_difference_as_percent_of_the_mean_size": 13.2, "mean_absolute_difference_in_changes_between_members_as_percent_of_their_mean_size": 13.2}, "PBE0-D3(BJ) against r²SCAN+rVV10": {"on_each_member's_sign": {"agree": 1, "disagree": 0, "too_close_to_tell": 1}, "on_each_pair's_order": {"agree": 1, "disagree": 0}, "mean_difference": -0.045, "mean_absolute_difference_as_percent_of_the_mean_size": 9.9, "mean_absolute_difference_in_changes_between_members_as_percent_of_their_mean_size": 9.9}}}, {"quantity": "a typical top over the free gas, in eV", "methods_and_checks": ["Plane-wave PAW DFT in VASP 6.6.1, at Γ, in periodic amorphous cells with no surface, which a learned potential quenched or annealed and DFT relaxed. The learned potential PET-MAD searched the bonds, and r²SCAN+rVV10 repeated a few. The other methods are single points at its structures. A molecule H–Y splits across a bond M–X, to give M–Y and X–H. It reacts, with no second one to help it, and energies have no zero-point term. A top is a path's highest saddle, and its barrier counts from the lowest minimum found before it, inside the film. A lowest value is among the few bonds that DFT repeated, and a typical one is a mean over about three near the potential's median. Energies over the free gas include the strain of making room in a cell of fixed volume, which a surface would spare, and which can outweigh the bonds' own energies in a dense film or for a large molecule. At a metal, Y usually ends among several cations, of which M is only one and needn't be the nearest, so a film's different bonds can give much the same products. In a silicate X may have no second Si, so that the reaction there cuts no bridge between two Si. These reactions missed our thin check against measurements: the lowest energies of reaction were about 1.1 eV (530%) too low, the measured ones lay between our lowest and typical ones, and one of three orders was wrong. In small molecules all four functionals put such tops about 0.2 eV (15%) under CCSD(T)'s, so their agreement doesn't bound the error. A typical value is also unsure by about 0.2 eV (11 to 27%), from the choice of bonds. In films with a metal, a harder search moved values by up to 0.4 eV (about half their size), and a large molecule's typical ones by far more."], "members": [{"member": "Si–CH₃", "note": "It's over 3 bonds.", "r²SCAN+rVV10": 2.21, "r²SCAN": 2.43, "rev-vdW-DF2": 2.19, "PBE0-D3(BJ)": 2.26}, {"member": "Si–O", "note": "It's over 3 bonds.", "r²SCAN+rVV10": 1.85, "r²SCAN": 2.06, "rev-vdW-DF2": 1.76, "PBE0-D3(BJ)": 1.83}], "agreement": {"margin": 0.1, "all methods": {"on_each_member's_sign": {"agree": 2, "disagree": 0}, "on_each_pair's_order": {"agree": 1, "disagree": 0}}, "r²SCAN against r²SCAN+rVV10": {"on_each_member's_sign": {"agree": 2, "disagree": 0}, "on_each_pair's_order": {"agree": 1, "disagree": 0}, "mean_difference": 0.215, "mean_absolute_difference_as_percent_of_the_mean_size": 10.6, "mean_absolute_difference_in_changes_between_members_as_percent_of_their_mean_size": 2.8}, "rev-vdW-DF2 against r²SCAN+rVV10": {"on_each_member's_sign": {"agree": 2, "disagree": 0}, "on_each_pair's_order": {"agree": 1, "disagree": 0}, "mean_difference": -0.055, "mean_absolute_difference_as_percent_of_the_mean_size": 2.7, "mean_absolute_difference_in_changes_between_members_as_percent_of_their_mean_size": 19.4}, "PBE0-D3(BJ) against r²SCAN+rVV10": {"on_each_member's_sign": {"agree": 2, "disagree": 0}, "on_each_pair's_order": {"agree": 1, "disagree": 0}, "mean_difference": 0.015, "mean_absolute_difference_as_percent_of_the_mean_size": 1.7, "mean_absolute_difference_in_changes_between_members_as_percent_of_their_mean_size": 19.4}}}, {"quantity": "a typical barrier, in eV", "methods_and_checks": ["Plane-wave PAW DFT in VASP 6.6.1, at Γ, in periodic amorphous cells with no surface, which a learned potential quenched or annealed and DFT relaxed. The learned potential PET-MAD searched the bonds, and r²SCAN+rVV10 repeated a few. The other methods are single points at its structures. A molecule H–Y splits across a bond M–X, to give M–Y and X–H. It reacts, with no second one to help it, and energies have no zero-point term. A top is a path's highest saddle, and its barrier counts from the lowest minimum found before it, inside the film. A lowest value is among the few bonds that DFT repeated, and a typical one is a mean over about three near the potential's median. Energies over the free gas include the strain of making room in a cell of fixed volume, which a surface would spare, and which can outweigh the bonds' own energies in a dense film or for a large molecule. At a metal, Y usually ends among several cations, of which M is only one and needn't be the nearest, so a film's different bonds can give much the same products. In a silicate X may have no second Si, so that the reaction there cuts no bridge between two Si. These reactions missed our thin check against measurements: the lowest energies of reaction were about 1.1 eV (530%) too low, the measured ones lay between our lowest and typical ones, and one of three orders was wrong. In small molecules all four functionals put such tops about 0.2 eV (15%) under CCSD(T)'s, so their agreement doesn't bound the error. A typical value is also unsure by about 0.2 eV (11 to 27%), from the choice of bonds. In films with a metal, a harder search moved values by up to 0.4 eV (about half their size), and a large molecule's typical ones by far more."], "members": [{"member": "Si–CH₃", "note": "It's over 3 bonds.", "r²SCAN+rVV10": 2.56, "r²SCAN": 2.59, "rev-vdW-DF2": 2.52, "PBE0-D3(BJ)": 2.64}, {"member": "Si–O", "note": "It's over 3 bonds.", "r²SCAN+rVV10": 2.2, "r²SCAN": 2.24, "rev-vdW-DF2": 2.11, "PBE0-D3(BJ)": 2.21}], "agreement": {"margin": 0.1, "all methods": {"on_each_member's_sign": {"agree": 2, "disagree": 0}, "on_each_pair's_order": {"agree": 1, "disagree": 0}}, "r²SCAN against r²SCAN+rVV10": {"on_each_member's_sign": {"agree": 2, "disagree": 0}, "on_each_pair's_order": {"agree": 1, "disagree": 0}, "mean_difference": 0.035, "mean_absolute_difference_as_percent_of_the_mean_size": 1.5, "mean_absolute_difference_in_changes_between_members_as_percent_of_their_mean_size": 2.8}, "rev-vdW-DF2 against r²SCAN+rVV10": {"on_each_member's_sign": {"agree": 2, "disagree": 0}, "on_each_pair's_order": {"agree": 1, "disagree": 0}, "mean_difference": -0.065, "mean_absolute_difference_as_percent_of_the_mean_size": 2.7, "mean_absolute_difference_in_changes_between_members_as_percent_of_their_mean_size": 13.9}, "PBE0-D3(BJ) against r²SCAN+rVV10": {"on_each_member's_sign": {"agree": 2, "disagree": 0}, "on_each_pair's_order": {"agree": 1, "disagree": 0}, "mean_difference": 0.045, "mean_absolute_difference_as_percent_of_the_mean_size": 1.9, "mean_absolute_difference_in_changes_between_members_as_percent_of_their_mean_size": 19.4}}}, {"quantity": "a typical energy of reaction, in eV", "methods_and_checks": ["Plane-wave PAW DFT in VASP 6.6.1, at Γ, in periodic amorphous cells with no surface, which a learned potential quenched or annealed and DFT relaxed. The learned potential PET-MAD searched the bonds, and r²SCAN+rVV10 repeated a few. The other methods are single points at its structures. A molecule H–Y splits across a bond M–X, to give M–Y and X–H. It reacts, with no second one to help it, and energies have no zero-point term. A top is a path's highest saddle, and its barrier counts from the lowest minimum found before it, inside the film. A lowest value is among the few bonds that DFT repeated, and a typical one is a mean over about three near the potential's median. Energies over the free gas include the strain of making room in a cell of fixed volume, which a surface would spare, and which can outweigh the bonds' own energies in a dense film or for a large molecule. At a metal, Y usually ends among several cations, of which M is only one and needn't be the nearest, so a film's different bonds can give much the same products. In a silicate X may have no second Si, so that the reaction there cuts no bridge between two Si. These reactions missed our thin check against measurements: the lowest energies of reaction were about 1.1 eV (530%) too low, the measured ones lay between our lowest and typical ones, and one of three orders was wrong. In small molecules all four functionals put such tops about 0.2 eV (15%) under CCSD(T)'s, so their agreement doesn't bound the error. A typical value is also unsure by about 0.2 eV (11 to 27%), from the choice of bonds. In films with a metal, a harder search moved values by up to 0.4 eV (about half their size), and a large molecule's typical ones by far more."], "members": [{"member": "Si–CH₃", "note": "It's over 3 bonds.", "r²SCAN+rVV10": -0.64, "r²SCAN": -0.61, "rev-vdW-DF2": -0.6, "PBE0-D3(BJ)": -0.64}, {"member": "Si–O", "note": "It's over 3 bonds.", "r²SCAN+rVV10": 0.82, "r²SCAN": 1.07, "rev-vdW-DF2": 0.8, "PBE0-D3(BJ)": 0.78}], "agreement": {"margin": 0.1, "all methods": {"on_each_member's_sign": {"agree": 2, "disagree": 0}, "on_each_pair's_order": {"agree": 1, "disagree": 0}}, "r²SCAN against r²SCAN+rVV10": {"on_each_member's_sign": {"agree": 2, "disagree": 0}, "on_each_pair's_order": {"agree": 1, "disagree": 0}, "mean_difference": 0.14, "mean_absolute_difference_as_percent_of_the_mean_size": 19.2, "mean_absolute_difference_in_changes_between_members_as_percent_of_their_mean_size": 15.1}, "rev-vdW-DF2 against r²SCAN+rVV10": {"on_each_member's_sign": {"agree": 2, "disagree": 0}, "on_each_pair's_order": {"agree": 1, "disagree": 0}, "mean_difference": 0.01, "mean_absolute_difference_as_percent_of_the_mean_size": 4.1, "mean_absolute_difference_in_changes_between_members_as_percent_of_their_mean_size": 4.1}, "PBE0-D3(BJ) against r²SCAN+rVV10": {"on_each_member's_sign": {"agree": 2, "disagree": 0}, "on_each_pair's_order": {"agree": 1, "disagree": 0}, "mean_difference": -0.02, "mean_absolute_difference_as_percent_of_the_mean_size": 2.7, "mean_absolute_difference_in_changes_between_members_as_percent_of_their_mean_size": 2.7}}}]}